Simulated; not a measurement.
{"formula": "Ni5GeSe2", "space_group": "I4/mmm", "property": "magnetic moments under pressure", "method": {"name": "r²SCAN+rVV10, from cells of slightly less and more volume with the shape and atoms relaxed, at 0 K", "program": "dft", "known_error": "In our tests of r²SCAN on three strongly magnetic metals, the net moment's fall with pressure was within 12% of the measured one in two of them, but three times too small in YFe₂, and in 29 crystals whose d ln m/d ln V was 1 or more, another meta-GGA found no magnetic order in half, and typically differed by a factor of two in the rest."}, "notes": ["Its molecules, chains or layers are only weakly bound to one another, so the modulus, and any slope per GPa, is rough."], "caution": "The crystal's structure or ground state is in some doubt; see the notes after the results.", "structure": {"cell": {"a": 3.576, "c": 17.91}, "sites": [["Ni", "2a", 0, 0, 0], ["Ni", "8g", 0, 0.5, 0.0963], ["Ge", "2b", 0, 0, 0.5], ["Se", "4e", 0, 0, 0.1785]], "relaxed_in": "r²SCAN+rVV10", "starting_structure": "a calculated one from the Open Quantum Materials Database"}, "values": {"log_moment_slope_with_log_volume": 2.31, "hydrostatic_bulk_modulus_GPa": 55.2}, "ground_state": {"method": "r²SCAN+rVV10", "program": "dft", "energy_above_hull_meV_per_atom": 0, "magnetic_order": "antiferromagnetic"}, "notes_on_the_results": {"notes": ["With 2% less and more volume (steps of 0.02 in ln V), and the shape and atoms relaxed, in the same magnetic order, the pressure changes by +1.24 and −0.96 GPa, which is a bulk modulus of 55.2 GPa. Each 1% of volume changes a by 0.16% and c by 0.69%.", "The integral of the spin density's size, which is 0.17 μB per atom, changes by −5.38% when squeezed and by +3.87% when stretched, so d ln m/d ln V is 2.31.", "The remaining notes are on the crystal's structure and ground state.", "DFT often gives a metal weak moments that the real one lacks, so this one's may not be real."]}, "run_times": {"this_property": ["r²SCAN+rVV10 relaxation in a fixed cell, 7 runs (8 atoms, 800 k-points, spin-polarised): from 20 s (2 steps) to 39 s (4 steps) on 16 vCPUs, summing to 3.5 min."]}}